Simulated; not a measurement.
{"formula": "As2O5", "space_group": "P2_12_12_1", "property": "a calculation that gave no result", "of": {"calculation": "the vibrations' shifts with pressure"}, "method": {"name": "the vibrations' shifts with pressure, for the crystal as relaxed in r²SCAN", "program": "dft"}, "notes": ["The remaining notes are on the crystal's structure and ground state.", "The gap in r²SCAN is typically 20 to 30% too narrow, by our tests."], "caution": "Some of these results are doubtful; see the notes after them.", "structure": {"cell": {"a": 4.643, "b": 8.49, "c": 8.692}, "sites": [["As", "4a", 0.1156, 0.0326, 0.284], ["As", "4a", 0.1221, 0.6528, 0.902], ["O", "4a", 0.0492, 0.0049, 0.4748], ["O", "4a", 0.0965, 0.3161, 0.5408], ["O", "4a", 0.1392, 0.1088, 0.7538], ["O", "4a", 0.1755, 0.52, 0.3306], ["O", "4a", 0.2109, 0.2233, 0.2525]], "relaxed_in": "r²SCAN", "starting_structure": "a measured one from the Crystallography Open Database"}, "ground_state": {"method": "r²SCAN", "program": "dft", "energy_above_hull_meV_per_atom": 0, "magnetic_order": "none"}, "notes_on_the_results": {"notes": ["No shifts with pressure are given, since the cell's shape doesn't follow smoothly."]}, "run_times": {"this_calculation": ["r²SCAN relaxation in a fixed cell, 8 runs (28 atoms, 108 k-points): from 34 s (4 steps) to 59 s (6 steps) on 16 vCPUs (AMD EPYC), summing to 6.3 min."]}}